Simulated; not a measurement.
{"formula": "BaAg2SiO4", "space_group": "I222", "property": "band gap", "method": {"name": "HSE06, without phonons or spin–orbit coupling, but for the values that name the coupling", "program": "dft", "known_error": "In our tests on 80 compounds of Cu or Ag, HSE06 missed the measured gap by 0.35 eV on average, and was usually too narrow."}, "notes": ["Coordinates of k are in the reciprocal axes of the conventional cell."], "values": {"band_gap_eV": 2.04, "gap_type": "indirect", "valence_top_at": "zone-boundary point k = (0, 0, 1)", "conduction_bottom_at": "Γ", "least_direct_gap_eV": 3.24, "least_direct_gap_at": "Γ", "band_gap_with_spin_orbit_eV": 2.04}, "structure": {"cell": {"a": 5.806, "b": 5.865, "c": 6.916}, "sites": [["Ag", "4i", 0, 0, 0.2753], ["Ba", "2b", 0.5, 0, 0], ["Si", "2d", 0, 0.5, 0], ["O", "8k", 0.163, 0.3361, 0.8636]], "relaxed_in": "r²SCAN", "starting_structure": "a calculated one from the Open Quantum Materials Database"}, "ground_state": {"method": "r²SCAN", "program": "dft", "energy_above_hull_meV_per_atom": 65, "band_gap_eV": 1.05, "magnetic_order": "none"}, "notes_on_the_results": {"notes": ["Spin–orbit coupling doesn't change the gap in r²SCAN on this structure, and so is taken not to change HSE06's."]}, "run_times": {"this_property": ["HSE06 single point with band energies (8 atoms, 5×5×5 k-mesh, bands at 3 k-points): 26 s on 16 vCPUs (AMD EPYC).", "r²SCAN+SOC single point with band energies (8 atoms, 72 k-points, with a search for the band edges over many further k-points): 23 s on 16 vCPUs (AMD EPYC).", "Together these used 13 vCPU-minutes.", "Of these, the runs added for a study of the band edges with spin–orbit coupling (methods run: r²SCAN+SOC) used 6.1 vCPU-minutes.", "A calculation may also rest on runs that weren't added for it."]}}